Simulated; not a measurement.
{"formula": "GeO2", "space_group": "Cc", "property": "electronic permittivity and Born charges", "method": {"name": "HSE06 perturbation theory, with the ions held, on the structure from r²SCAN", "program": "dft", "known_error": "In our tests of HSE06 on 19 crystals without moments, the electronic permittivity was typically 2% from the measured one, and at worst 35% too low."}, "notes": ["The indices and the reflectance, at normal incidence, hold well below the gap and above the vibrations, and the polarisability is by Clausius and Mossotti's relation. A single permittivity is a mean over directions, and the single index and the reflectance follow from the mean electronic permittivity. The principal indices are listed lowest first, and the birefringence is their spread.", "Tensors have x along a and y in the plane of a and b, and a Born tensor is that of the atom at its site's listed position, with a row for each direction of the field. An element's sites are numbered in the structure's order.", "The structure's stability wasn't tested in HSE06.", "The remaining notes are on the crystal's structure and ground state.", "The gap in r²SCAN is typically 20 to 30% too narrow, by our tests."], "structure": {"cell": {"a": 5.12, "b": 8.881, "c": 8.526, "beta": 91.7}, "sites": [["Ge", "4a", 0, 0.1197, 0], ["Ge", "4a", 0.0051, 0.2192, 0.627], ["O", "4a", 0.3322, 0.1265, 0.0503], ["O", "4a", 0.3347, 0.2683, 0.6339], ["O", "4a", 0.404, 0.3148, 0.3158], ["O", "4a", 0.4158, 0.43, 0.0037]], "relaxed_in": "r²SCAN", "starting_structure": "a calculated one from the Alexandria database"}, "values": {"electronic_permittivity": 2.52, "refractive_index": 1.59, "principal_refractive_indices": [1.583, 1.584, 1.591], "birefringence": 0.008, "reflectance_below_the_gap": 0.051, "electronic_polarisability_Å3_per_formula_unit": 3.88, "electronic_permittivity_tensor": [[2.53, 0, 0], [0, 2.51, 0], [0, 0, 2.51]], "born_charges_e": [{"site": "Ge1", "mean": 3.39, "tensor": [[3.33, -0.35, -0.36], [0.42, 3.45, 0.23], [0.31, -0.49, 3.39]]}, {"site": "Ge2", "mean": 3.4, "tensor": [[3.4, -0.37, 0.26], [0.52, 3.34, 0.28], [-0.42, -0.28, 3.47]]}, {"site": "O1", "mean": -1.67, "tensor": [[-2.27, -0.62, -0.46], [-0.64, -1.52, -0.27], [-0.44, -0.25, -1.21]]}, {"site": "O2", "mean": -1.67, "tensor": [[-2.29, -0.66, 0.46], [-0.64, -1.41, 0.29], [0.48, 0.3, -1.31]]}, {"site": "O3", "mean": -1.75, "tensor": [[-1.08, -0.03, 0.11], [0.06, -1.12, -0.3], [0.1, -0.57, -3.05]]}, {"site": "O4", "mean": -1.7, "tensor": [[-1.08, -0.08, 0], [-0.03, -2.73, 0.56], [-0.03, 0.58, -1.29]]}]}, "measured": ["Measured on GeO2 (P42/mnm): electronic permittivity 4.4 (along c).", "Measured on GeO2 (amorphous): refractive index 1.607 (at 589 nm).", "Measured on GeO2 (amorphous): refractive index 1.61 (at 587.1 nm).", "Measured on GeO2 (quartz, P3121): refractive index 1.735.", "Measured on GeO2 (hexagonal, P3121): size of the birefringence 0.04."], "ground_state": {"method": "r²SCAN", "program": "dft", "energy_above_hull_meV_per_atom": 90, "magnetic_order": "none"}, "notes_on_the_results": {"notes": ["The remaining notes are on the crystal's structure and ground state.", "The crystal lies 90 meV per atom above another structure of this formula, one from the Materials Project in space group P4_2/mnm."]}, "run_times": {"this_property": ["HSE06 single point (12 atoms, 18 k-points): 11 s on 16 vCPUs (Intel Xeon).", "HSE06 DFPT permittivity and Born charges with their ground state (12 atoms, 18 k-points, further k-points of its own for the field's response): 44 s on 16 vCPUs (Intel Xeon).", "Together these used 15 vCPU-minutes."]}}